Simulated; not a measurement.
{"material": "amorphous Ge₁₈Ga₅Te₇₇", "nominal_atomic_percent": {"Ga": 5.0, "Ge": 18.0, "Te": 77.0}, "how_its_cells_were_made": "A learned potential (a NEP) cooled 6 melts of about 100 atoms (starting temperature 1200 K) at 0.7 K/ps, under 0.3 GPa, and another, PET-MAD, annealed them. VASP, in r²SCAN+rVV10 without spin, then relaxed each glass's atoms and volume at 0 K. The melts were cooled under a load, which was chosen to bring six trial glasses near their measured densities. So fast a quench leaves more disorder than a real glass has, and the composition may really crystallise or unmix.", "cell": "Number 4 of 6. One cell's values scatter about the glass's.", "atoms_in_the_cell": {"Ga": 6, "Ge": 18, "Te": 78}, "structure": {"method": "A learned potential's quench, last relaxed in r²SCAN+rVV10 by our DFT code.", "cubic_cell_side_angstrom": 15.232, "positions_angstrom": {"Ga": [[14.27, 7.73, 13.04], [1.43, 2.87, 0.72], [13.68, 8.14, 6.35], [13.23, 12.76, 10.47], [7.54, 10.52, 5.61], [3.9, 11.74, 4.82]], "Ge": [[11.88, 10.11, 2.62], [2.73, 1.48, 12.77], [14.88, 4.95, 8.42], [10.06, 14.62, 8.63], [6.55, 2.08, 0.03], [1.57, 11.1, 8.28], [4.78, 5.03, 10.76], [7.5, 14.35, 5.92], [9.41, 12.47, 0.66], [8.69, 5.72, 10.25], [4.07, 9.23, 11.4], [6.87, 6.63, 6.02], [12.16, 13.77, 3.12], [3.71, 15.17, 14.45], [11.18, 5.83, 7.0], [11.8, 10.74, 13.16], [6.67, 7.97, 8.14], [6.08, 8.49, 14.58]], "Te": [[0.16, 6.87, 4.83], [13.85, 0.18, 15.03], [14.0, 12.12, 12.93], [4.04, 13.09, 11.1], [10.6, 0.4, 6.29], [8.56, 2.94, 12.74], [9.93, 12.32, 12.24], [7.62, 8.32, 4.17], [12.39, 4.33, 11.66], [2.38, 12.22, 2.75], [1.69, 10.29, 11.22], [13.19, 6.93, 8.65], [5.92, 10.38, 1.21], [1.68, 5.75, 7.0], [0.88, 7.44, 11.13], [10.49, 10.07, 0.24], [4.72, 5.31, 5.27], [8.1, 5.9, 12.79], [6.72, 1.18, 4.32], [12.58, 4.04, 5.52], [2.92, 12.81, 13.6], [1.22, 0.28, 0.8], [2.49, 6.32, 1.79], [9.09, 8.07, 9.13], [10.57, 4.01, 9.49], [9.0, 0.91, 2.72], [4.72, 0.56, 1.59], [3.46, 9.22, 5.4], [3.25, 13.14, 6.94], [3.06, 3.65, 8.98], [8.11, 1.13, 8.94], [4.37, 7.44, 9.36], [6.78, 4.46, 9.04], [11.64, 5.93, 0.27], [0.44, 13.76, 4.15], [8.62, 3.47, 1.73], [6.96, 12.55, 15.11], [9.92, 10.77, 6.7], [12.86, 10.43, 9.23], [5.87, 14.87, 8.05], [15.22, 13.32, 8.69], [1.11, 9.5, 3.82], [5.85, 10.35, 7.58], [13.63, 12.04, 1.89], [12.28, 0.9, 1.95], [7.89, 8.87, 12.76], [4.78, 7.56, 2.76], [4.77, 2.9, 6.71], [9.97, 5.25, 3.49], [0.45, 4.46, 10.81], [15.08, 9.18, 15.07], [8.86, 12.31, 8.73], [14.32, 10.65, 6.74], [10.5, 14.16, 14.22], [3.47, 3.63, 2.28], [13.69, 2.77, 7.67], [12.04, 15.1, 10.25], [6.35, 12.42, 4.2], [1.27, 3.06, 4.18], [2.22, 3.89, 13.66], [14.78, 3.94, 2.14], [6.82, 6.45, 0.89], [11.31, 7.98, 5.25], [13.47, 8.02, 1.8], [12.85, 14.12, 5.64], [5.94, 11.03, 11.52], [9.71, 12.85, 3.24], [6.15, 0.35, 13.12], [4.75, 1.78, 11.11], [0.43, 0.68, 11.8], [3.78, 7.77, 13.55], [10.95, 3.34, 13.98], [5.02, 4.38, 14.82], [2.2, 0.18, 5.47], [14.02, 5.31, 14.24], [8.67, 4.7, 5.92], [1.32, 0.47, 9.2], [11.89, 8.39, 12.07]]}}, "density": {"method": "The volume that VASP's r²SCAN+rVV10 gave after the learned potential's quench.", "known_error": "It was about 4% under the measured density in 32 chalcogenide glasses and films.", "g_per_cm3": 5.49}, "thermal_conductivity": {"method": "Calculated by the harmonic theory of Allen and Feldman, in r²SCAN+rVV10 without spin, by our plane-wave PAW DFT code. That relaxed the cell's atoms again at its volume, to 0.003 eV/Å, and found its force constants by perturbation theory, at 420 eV and Γ. They were interpolated to 4×4×4 wavevectors. The long-ranged forces of the Born charges are left out in this cell, where the filled and empty levels at that k-point, which may be a defect's, lie within 0.5 eV, and the levels there are smeared by 0.05 eV. A mode's diffusivity sums its couplings to the others by the heat flux, and we gave that sum's delta function a Gaussian's standard deviation of 0.27 meV, which is four spacings of the lower half of the modes. The modes have Bose–Einstein statistics, and the structure is frozen at every temperature. Anharmonicity, the long free paths of sound waves, any electrons' heat and a film's interfaces are left out.", "known_error": "It usually reads low, and it failed its check on changes. For about 35 chalcogenide glasses and films at room temperature, it gave a median of about 0.75 of the measured value, and 0.6 to 1.15 for eight in ten. Most bulk selenides read about 0.7, as did Ge₂Sb₂Te₅, the best-measured film, while one laboratory's films and two Te-rich glasses mostly read high. It followed the changes among bulk Ge–Ga–Se glasses, but among like tellurides it did worse than assuming none. Other temperatures are unchecked, and many such glasses soften or crystallise below 600 K.", "at_300_k_w_per_m_k": 0.125, "along_x_y_and_z_at_300_k_w_per_m_k": [0.131, 0.122, 0.122], "by_temperature_w_per_m_k": {"100 K": 0.119, "150 K": 0.122, "200 K": 0.124, "250 K": 0.125, "300 K": 0.125, "400 K": 0.125, "500 K": 0.125, "600 K": 0.126}}, "run_times": ["r²SCAN+rVV10 relaxation, perturbation theory and Allen–Feldman sums in our DFT code (102 atoms): 4,999 s on 16 vCPUs (AMD EPYC)."]}